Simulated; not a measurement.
{"formula": "CaPt5Sb", "space_group": "R-3", "property": "Bader charges", "method": {"name": "r²SCAN, with Bader's analysis of the density", "program": "our DFT code", "known_error": "In our tests on over 100 crystals, our DFT code's and VASP's mean charges of an element differed by 0.01 e in the median, and by about 0.3 e at most, in perchlorates, where our DFT code's match a calculation with all the electrons."}, "notes": ["Sites are numbered by element in the order of the structure's list, and are given only where an element's atoms differ by 0.05 e or more.", "A Bader charge is not an oxidation state: in a salt it's usually smaller, and in an alloy it also counts how the atoms share the space.", "Our own script averages the atoms' charges, and gives any maximum of the density on a bond between two like atoms of a non-metal or metalloid to those atoms.", "Electrons between the atoms, as in an electride, count as an atom's unless the density has a maximum there.", "The values leave out spin–orbit coupling."], "values": {"mean_charges_e": {"Ca": 1.47, "Pt": -0.47, "Sb": 0.88}, "charges_of_unlike_sites_e": {"Pt1": -0.35, "Pt2": -0.66, "Pt3": -0.45}, "mean_basin_volumes_Å3": {"Ca": 12.7, "Pt": 19.5, "Sb": 17.9}}, "structure": {"cell": {"a": 5.364, "c": 30.865}, "sites": [["Ca", "3a", 0, 0, 0], ["Ca", "3b", 0, 0, 0.5], ["Pt", "6c", 0, 0, 0.1659], ["Pt", "6c", 0, 0, 0.3123], ["Pt", "18f", 0.0021, 0.4468, 0.5727], ["Sb", "6c", 0, 0, 0.3943]], "relaxed_in": "r²SCAN", "starting_structure": "a calculated one, made by putting other elements into a structure from the Materials Project or the Crystallography Open Database and relaxing it with the learned potential PET-OMat"}, "ground_state": {"method": "r²SCAN", "program": "our DFT code", "energy_above_hull_meV_per_atom": 30, "magnetic_order": "none"}, "run_times": {"this_property": ["Our DFT code, r²SCAN single point with Bader charges (14 atoms, 400 k-points): 30 s on 16 vCPUs (Intel Xeon)."]}}